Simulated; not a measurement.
{"formula": "Ta6Mn5Ru", "space_group": "Immm", "property": "relaxed structure and formation energy", "method": {"name": "r²SCAN", "program": "our DFT code", "known_error": "On alloys and other crystals with few anions or none in our tests, it missed measured formation enthalpies by 0.05 eV per atom and volumes by 1.5% on average. Its competing phases and elements may have used any of our builds. Put on one zero, their energies agreed within 0.13 meV per atom in nine of ten, but about one magnetic run in fifty ended in another state."}, "notes": ["A learned potential took the relaxation's first steps, and DFT finished it. No distortion of lower symmetry was looked for, except any that an order of spins or orbitals brings, so the crystal may be unstable against one.", "The values with spin–orbit coupling rest on a further run, with no atom moved. All the others leave it out. In our tests on six compounds, our DFT code and VASP differed by 0.01 eV per atom on average in the coupling's effect on the formation energy.", "The hull is built from a list of measured and predicted phases of these elements, in the same method. Most of those were relaxed by a learned potential and then loosely by DFT, which in a few left the potential's cell as it was.", "In our tests the cohesive energies of 22 transition metals missed by 0.4 eV per atom on average, and a compound carries its elements' errors in proportion.", "The states at the Fermi level are averaged over about 0.1 eV.", "A label such as Ta1 counts that element's sites, in the structure's order.", "The formation energy is relative to bcc Ta, antiferromagnetic δ-Mn (lower in r²SCAN than its usual form) and hcp Ru.", "Our list of phases has no other structure of this formula, so none was compared."], "structure": {"cell": {"a": 4.335, "b": 6.132, "c": 12.992}, "sites": [["Ta", "4g", 0, 0.2437, 0], ["Ta", "8l", 0, 0.2531, 0.3307], ["Mn", "2b", 0, 0.5, 0.5], ["Mn", "4i", 0, 0, 0.1666], ["Mn", "4j", 0.5, 0, 0.3335], ["Ru", "2c", 0.5, 0.5, 0]], "relaxed_in": "r²SCAN", "before_relaxation": {"source": "a calculated one from the Alexandria database", "space_group": "Immm", "cell": {"a": 4.365, "b": 6.167, "c": 13.062}, "sites": [["Ta", "4g", 0, 0.2436, 0], ["Ta", "8l", 0, 0.2531, 0.3306], ["Mn", "2b", 0, 0.5, 0.5], ["Mn", "4i", 0, 0, 0.1666], ["Mn", "4j", 0.5, 0, 0.3334], ["Ru", "2c", 0.5, 0.5, 0]]}}, "values": {"formation_energy_eV_per_atom": -0.184, "energy_above_hull_meV_per_atom": 0, "cohesive_energy_eV_per_atom": 6.03, "band_gap_eV": 0.0, "states_at_fermi_level_per_eV_per_atom": 0.22, "unenhanced_sommerfeld_coefficient_mJ_per_K2_per_mol_of_atoms": 0.53, "density_g_per_cm3": 14.05, "volume_Å3_per_atom": 14.39, "magnetic_order": "none", "formation_energy_with_spin_orbit_eV_per_atom": -0.196, "band_gap_with_spin_orbit_eV": 0.0, "states_at_fermi_level_with_spin_orbit_per_eV_per_atom": 0.22, "dimensions_of_bonding": 3, "is_polar": false, "nearest_neighbours_Å": {"Ta–Mn": 2.62, "Ta–Ru": 2.68}, "neighbours": {"Ta1": "6 Mn (4 at 2.63 and 2 at 2.67 Å), 2 Ru at 2.68 Å and 6 Ta (1 at 2.99, 4 at 3.09 and 1 at 3.14 Å)", "Ta2": "7 Mn (1 at 2.62, 3 at 2.64 and 3 at 2.67 Å), 1 Ru at 2.69 Å and 6 Ta at 3.02 to 3.10 Å", "Mn1": "8 Ta (4 at 2.63 and 4 at 2.67 Å), 4 Mn at 3.06 Å and 2 Ru at 3.07 Å", "Mn2": "8 Ta (2 at 2.63 and 6 at 2.64 Å) and 6 Mn (2 at 3.06 and 4 at 3.07 Å)", "Mn3": "8 Ta (2 at 2.62 and 6 at 2.67 Å), 2 Ru at 3.06 Å and 4 Mn at 3.07 Å", "Ru": "8 Ta (4 at 2.68 and 4 at 2.69 Å) and 6 Mn (4 at 3.06 and 2 at 3.07 Å)"}, "lowest_mixture_of_other_formulas": [{"formula": "TaMn", "space_group": "Pm-3m", "share_of_atoms": 0.792, "formation_energy_eV_per_atom": -0.131, "structure_is_by_analogy": true}, {"formula": "Ta2MnRu3", "space_group": "P4/mmm", "share_of_atoms": 0.125, "formation_energy_eV_per_atom": -0.429, "structure_is_from": "Alexandria"}, {"formula": "Ta3Ru", "space_group": "P4/mmm", "share_of_atoms": 0.083, "formation_energy_eV_per_atom": -0.313, "structure_is_from": "Alexandria"}], "energy_above_that_mixture_meV_per_atom": 0}, "notes_on_the_results": {"notes": ["The relaxed crystal is itself among the listed phases, one from Alexandria.", "No lower state came from starting with parallel or opposed spins."]}, "run_times": {"relaxation_and_ground_state": ["The learned potential PET-OMat, first guess at the structure, which DFT may not use (12 atoms): 5 s on 4 vCPUs (AMD EPYC).", "Our DFT code, r²SCAN single point, 16 runs (12 atoms): from 9 s (192 k-points, light settings) to 50 s (160 k-points, spin-polarised, light settings) on 4 vCPUs (AMD EPYC), summing to 6.4 min.", "Our DFT code, r²SCAN single point, 8 runs: from 10 s (12 atoms, 540 k-points) to 29 s (24 atoms, 96 k-points, spin-polarised, light settings) on 16 vCPUs (AMD EPYC), summing to 3.0 min.", "Our DFT code, r²SCAN relaxation, 3 runs (12 atoms): from 10 s (240 k-points, 5 steps) to 26 s (192 k-points, spin-polarised, 8 steps) on 16 vCPUs (AMD EPYC), summing to 60 s.", "Our DFT code, r²SCAN single point (12 atoms, 160 k-points, spin-polarised, light settings): 59 s on 4 vCPUs (AMD EPYC).", "Our DFT code, r²SCAN single point with band energies (12 atoms, 243 k-points, bands at 220 k-points): 12 s on 16 vCPUs (AMD EPYC).", "Our DFT code, r²SCAN single point with density of states (12 atoms, 135 k-points, 1,080-point k-mesh for the density of states): 12 s on 16 vCPUs (AMD EPYC).", "Our DFT code, r²SCAN+SOC single point with density of states (12 atoms, 135 k-points, 1,080-point k-mesh for the density of states): 34 s on 16 vCPUs (AMD EPYC).", "Together these used 1.8 vCPU-hours."]}}